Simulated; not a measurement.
{"formula": "BaBiSe3", "space_group": "C2/m", "property": "relaxed structure and formation energy", "method": {"name": "r²SCAN+rVV10", "program": "dft"}, "notes": ["A learned potential took the relaxation's first steps, and DFT finished it. No distortion of lower symmetry was looked for, except any that an order of spins or orbitals brings, so the crystal may be unstable against one.", "The values with spin–orbit coupling rest on a further run, with no atom moved. All the others leave it out. In our tests on four compounds of Pb, formation energies lay 0.12 eV per atom below measured enthalpies on average without the coupling, and 0.03 below with it.", "The hull is built from a list of measured and predicted phases of these elements, in the same method. Most of those were relaxed by a learned potential and then loosely by DFT, which in a few left the potential's cell as it was.", "Without spin–orbit coupling, which lowers free atoms of Tl, Pb, Bi and Po, the cohesive energy is too high.", "A label such as Se1 counts that element's sites, in the structure's order.", "The formation energy is relative to bcc Ba, rhombohedral Bi and trigonal Se.", "Without spin–orbit coupling, the gap in r²SCAN+rVV10 of a compound of Pb, Bi or Po can be far wider than the real one, as it is in PbTe and Bi₂Te₃.", "With spin–orbit coupling a gap in r²SCAN+rVV10 is usually too narrow, so it needn't be nearer the real one than the gap without."], "caution": "Some of these results are doubtful; see the notes after them.", "values": {"formation_energy_eV_per_atom": -1.118, "energy_above_hull_meV_per_atom": 112, "cohesive_energy_eV_per_atom": 3.69, "band_gap_eV": 1.18, "gap_is_direct": false, "least_direct_gap_eV": 1.25, "density_g_per_cm3": 5.76, "volume_Å3_per_atom": 33.61, "magnetic_order": "none", "formation_energy_with_spin_orbit_eV_per_atom": -1.069, "band_gap_with_spin_orbit_eV": 0.86, "least_direct_gap_with_spin_orbit_eV": 0.92, "dimensions_of_bonding": 3, "is_polar": false, "nearest_neighbours_Å": {"Se–Se": 2.43, "Bi–Se": 2.66, "Ba–Se": 3.24}, "neighbours": {"Ba": "7 Se at 3.24 to 3.65 Å", "Bi": "6 Se at 2.66 to 3.31 Å", "Se1": "3 Bi (1 at 2.93 and 2 at 2.97 Å) and 2 Ba at 3.41 and 3.65 Å", "Se2": "1 Bi at 2.66 Å, 1 Se at 3.07 Å and 3 Ba (1 at 3.24 and 2 at 3.40 Å)", "Se3": "2 Se at 2.43 and 3.07 Å, 2 Bi at 2.95 and 3.31 Å and 2 Ba at 3.24 Å"}, "shortest_distances_of_other_pairs_Å": {"Bi–Bi": 3.99}, "lowest_mixture_of_other_formulas": [{"formula": "BaBi2Se4", "space_group": "P-6", "share_of_atoms": 0.7, "formation_energy_eV_per_atom": -1.04, "structure_is_by_analogy": true}, {"formula": "BaSe3", "space_group": "P-42_1m", "share_of_atoms": 0.2, "formation_energy_eV_per_atom": -1.266, "structure_is_from": "the Materials Project"}, {"formula": "BaSe", "space_group": "Fm-3m", "share_of_atoms": 0.1, "formation_energy_eV_per_atom": -2.395, "structure_is_from": "the Materials Project"}], "energy_above_that_mixture_meV_per_atom": 103}, "measured": ["Measured on BaBiSe3 (orthorhombic BaBiSe3 type, P212121): band gap 0.9 eV (powder, 300 K, diffuse reflectance).", "Measured on BaBiSe3 (P212121): volume 30.14 Å³/atom (diffraction)."], "structure": {"cell": {"a": 15.384, "b": 5.85, "c": 8.028, "beta": 111.49}, "sites": [["Ba", "4i", 0.1132, 0, 0.3294], ["Bi", "4i", 0.3412, 0, 0.1103], ["Se", "4i", 0.1382, 0, 0.9246], ["Se", "4i", 0.3378, 0, 0.4386], ["Se", "4i", 0.4592, 0, 0.8389]], "relaxed_in": "r²SCAN+rVV10", "before_relaxation": {"source": "a calculated one from the Alexandria database", "space_group": "C2/m", "cell": {"a": 16.023, "b": 5.842, "c": 8.198, "beta": 110.63}, "sites": [["Ba", "4i", 0.123, 0, 0.3247], ["Bi", "4i", 0.343, 0, 0.1181], ["Se", "4i", 0.1492, 0, 0.9393], ["Se", "4i", 0.3401, 0, 0.4459], ["Se", "4i", 0.4628, 0, 0.8405]]}}, "notes_on_the_results": {"notes": ["In a separate calculation of its elastic constants at 0 K, a strain lowered the structure's energy, so it came out mechanically unstable. These values are for it undistorted.", "Through its 7 Se, Ba shares edges with 5 Ba and 5 Bi, and corners with 3 Bi. Through its 6 Se, Bi shares edges with 5 Ba and 3 Bi, and corners with 3 Ba and 2 Bi (Bi–Se–Bi 161°).", "The crystal lies 112 meV per atom above another structure of this formula, one from Alexandria in space group P2_12_12_1. That structure has a formation energy of −1.230 eV per atom and 30.3 Å³ per atom, and is listed with 80 atoms in its primitive cell. On its own mesh of k-points, that structure's gap is 0.9 eV in r²SCAN+rVV10 (a full calculation, which looks between those k-points, may find it up to 1 eV narrower, or closed).", "No moments survive from a start with parallel spins.", "The band gap is indirect, from a point near k = (0.18, 0.57, −0.25) to a point near k = (0.97, 0.47, −0.47). At their nearest, the two edges' k-points lie 0.24 Å⁻¹ apart. The least direct gap lies at a point near k = (0.04, 0.54, −0.31). Here k is in the reciprocal axes of the conventional cell."], "on_the_method": {"known_error": "On compounds with a large volume per atom in our tests, it missed measured formation enthalpies by 0.06 eV per atom and volumes by 1.7% on average. Its competing phases and elements may have used any of our builds. Put on one zero, their energies agreed within 0.13 meV per atom in nine of ten, but about one magnetic run in fifty ended in another state."}}, "run_times": {"relaxation_and_ground_state": ["The learned potential PET-MAD, first guess at the structure, which DFT may not use (10 atoms): 13 s on 4 vCPUs (AMD EPYC).", "r²SCAN+rVV10 single point, 2 runs (10 atoms): 5 s (24 k-points) and 12 s (36 k-points, spin-polarised) on 4 vCPUs (AMD EPYC).", "r²SCAN+rVV10 single point (10 atoms, 135 k-points): 14 s on 16 vCPUs (Intel Xeon).", "r²SCAN+rVV10 relaxation (10 atoms, 36 k-points, 9 steps): 45 s on 16 vCPUs (Intel Xeon).", "r²SCAN+rVV10 single point with band energies, 4 runs (10 atoms, 36 k-points): from 9 s (bands at 90 k-points) to 24 s (bands at 105 k-points) on 16 vCPUs (Intel Xeon), summing to 62 s.", "r²SCAN+rVV10 single point with band energies (10 atoms, 36 k-points, bands at 15 k-points): 8 s on 4 vCPUs (AMD EPYC).", "r²SCAN+rVV10+SOC single point with band energies, 2 runs (10 atoms, 24 k-points): 12 s (bands at 13 k-points) and 29 s (with a search for the band edges over many further k-points) on 16 vCPUs (Intel Xeon).", "Together these used 46 vCPU-minutes."]}}